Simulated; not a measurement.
{"material": "amorphous SiO₂/largely crystalline HfO₂ with an oxide layer of 75% Po and 25% La", "family": "dipole layers between amorphous silica and largely crystalline hafnia", "design": {"dopant": "La", "codopant": "Po", "share": 75}, "added_cations_1e14_per_cm2": {"La": 1.81, "Po": 5.44}, "method": "Learned potentials made this structure. NEP89 quenched the two films, and PET-MAD relaxed them, and then, with every mass set to 25 u, melted the middle of the stack at 5000 K, held it at 3200 K for 4.5 ps, cooled it to 1400 K in 9 ps and then to 100 K, and relaxed it. r²SCAN at 500 eV (PAW, Γ point, dipole correction) then relaxed it for up to 12 steps, towards 0.12 eV/Å. Atoms tagged 0 stayed where the potentials put them, and those tagged 2 moved as one body. The undoped stacks' and crystalline oxides' values were calculated beforehand in the DFT code, with the same PAW files. A threshold shift is the vacuum step of a blank, which is the same stack with a layer of HfO₂, less this stack's.", "check_against_measurements": "This method missed its check: for six elements, differences between mean shifts were 0.32 V off, where 0.25 was allowed and predicting no change gives 0.44. That supports a large change's direction, and not its size. The other quantities are unchecked. No measured shift was compared for Po.", "limits": "There is no silicon channel, gate metal or fixed charge, and the layer was put at the interface by hand. The potentials have no explicit long-range electrostatics. PET-MAD's energies favour large dipoles more than r²SCAN's do, so it probably exaggerates differences between layers. The slab's free faces can set its gap. The melt's height is fixed by an assumed volume for each oxide, which the added thickness mostly repeats.", "note": "This is one small glass. Its step scatters from glass to glass by 0.6 to 1.2 V, depending on the layer, so only the mean of many is a prediction. A state's shares are as the DFT code divides it among the atoms, and another division would give other shares.", "zero_of_the_shifts": "The blank only adds HfO₂ to HfO₂, which should shift nothing, yet its vacuum step lies 0.26 ± 0.05 V from that of the stack with no layer, for an unknown cause. So the zero of these shifts is unsure by about that much, and those from the blank were mostly more negative than the measured ones.", "threshold_shift_of_all_cells_V": {"mean": -0.697, "standard_error": 0.066, "cells": 127, "mean_from_the_stack_with_no_layer": -0.438}, "r2SCAN": {"vacuum_step_hafnia_less_silica_eV": -1.104, "slab_gap_eV": 3.189, "highest_filled_state_shares": {"O": 0.95, "Si": 0.0, "Hf": 0.04, "Po": 0.0, "La": 0.0}, "lowest_empty_state_shares": {"O": 0.5, "Si": 0.01, "Hf": 0.07, "Po": 0.4, "La": 0.03}, "threshold_shift_V": -0.186, "largest_force_left_eV_per_angstrom": 0.341, "dopants": {"La": {"effective_coordination_number": 5.4, "oxygen_bond_angstrom": 2.419, "share_of_its_oxygens_on_Si": 0.17, "share_of_its_oxygens_on_Hf": 0.67}, "Po": {"effective_coordination_number": 4.08, "oxygen_bond_angstrom": 2.11, "share_of_its_oxygens_on_Si": 0.52, "share_of_its_oxygens_on_Hf": 0.29}}, "Si_O_Si_bridges": 42, "oxygens_on_one_Si": 12, "O_O_bonds": 0}, "structure_from_the_learned_potentials": {"cell_angstrom": [10.5, 10.5, 30.0], "elements": "O Si O Si O O O Si Si Si Si O O O O O O O Si O O O O O O O O Si Si O O O Si Si Si Si O O O O O Si O Si Si O O Si O O O Si Si Si O O Si O O O O O O O O O O Si Si O O Si O O O Hf Hf O O O O Hf Hf O O Hf O O O Hf Hf O Hf O O O O O O Hf Hf Hf O Hf Hf O O O O O O O O O Hf Hf Hf O O O O Hf Hf O O O Hf O O Hf O Hf Hf O Hf O O O O Hf O O O O O O O O Po Po O O O La O Po Po O O O O Po O O Po La O", "tags": "00011100100010000111001100100010110000110000111000011111110011111011111012211122112222122111112111222211121111111112222122222211112121212212222211111111111111111111111", "positions_angstrom": [[5.39, 8.342, 6.052], [2.246, 3.444, 6.136], [2.34, 6.485, 8.12], [2.333, 8.863, 11.66], [9.079, 5.206, 10.91], [8.847, 2.759, 18.663], [1.194, 2.421, 5.418], [0.856, 8.887, 6.634], [7.762, 4.461, 10.315], [4.861, 2.137, 6.75], [2.404, 6.354, 6.491], [0.125, 1.775, 7.743], [9.425, 9.22, 10.804], [1.341, 10.381, 6.197], [5.27, 7.155, 8.367], [6.27, 3.005, 6.762], [5.158, 4.375, 8.611], [3.279, 3.82, 10.109], [1.78, 1.43, 11.516], [5.967, 7.311, 12.906], [3.773, 2.955, 5.843], [7.704, 4.504, 8.646], [0.502, 1.408, 12.523], [2.714, 2.596, 12.219], [3.962, 6.274, 6.122], [1.108, 8.76, 8.232], [2.529, 8.105, 10.244], [6.443, 4.4, 7.615], [5.823, 9.786, 6.666], [7.312, 9.922, 6.077], [7.377, 0.33, 10.454], [1.628, 7.661, 5.896], [7.109, 3.749, 15.43], [6.902, 1.754, 11.066], [0.986, 2.712, 8.723], [5.941, 8.342, 9.223], [6.418, 5.698, 6.623], [5.719, 9.681, 8.294], [2.482, 10.48, 11.459], [6.156, 5.886, 18.977], [4.353, 1.982, 8.301], [0.433, 1.247, 6.24], [5.031, 0.62, 6.192], [8.786, 10.09, 6.629], [9.794, 8.616, 12.298], [5.318, 8.61, 10.695], [3.561, 8.404, 12.583], [1.553, 7.498, 9.133], [9.752, 8.802, 6.366], [9.444, 0.815, 5.778], [1.853, 4.984, 5.801], [2.728, 4.127, 11.595], [0.104, 5.134, 10.408], [5.143, 8.569, 12.312], [0.905, 8.382, 12.228], [3.664, 5.156, 12.384], [0.333, 0.405, 13.782], [5.441, 2.306, 10.548], [0.121, 3.906, 9.37], [8.699, 10.322, 8.245], [7.542, 8.286, 9.414], [6.458, 5.065, 11.064], [9.019, 7.464, 13.085], [0.385, 6.605, 9.793], [1.448, 1.804, 9.988], [2.088, 3.343, 7.735], [1.234, 4.769, 11.536], [8.311, 9.703, 9.715], [4.562, 3.121, 9.432], [7.98, 2.873, 10.664], [9.594, 9.929, 13.31], [5.295, 6.881, 6.766], [7.583, 5.11, 14.66], [7.851, 0.562, 24.578], [7.523, 9.312, 22.764], [4.722, 5.786, 20.39], [7.495, 7.528, 19.354], [0.914, 7.641, 20.928], [10.292, 0.567, 24.527], [4.994, 9.318, 22.568], [3.6, 3.662, 16.724], [7.498, 0.396, 19.061], [1.16, 4.062, 23.053], [2.6, 4.061, 24.58], [5.041, 7.567, 24.526], [8.997, 5.812, 24.153], [8.897, 7.555, 20.799], [7.851, 4.062, 24.582], [2.274, 2.312, 22.765], [10.116, 2.415, 20.416], [7.415, 4.197, 19.205], [3.43, 9.328, 18.882], [5.031, 2.477, 17.046], [3.57, 6.111, 18.675], [2.601, 0.561, 24.579], [6.17, 4.034, 20.866], [2.302, 7.43, 16.986], [0.91, 0.552, 20.949], [7.523, 2.314, 22.766], [3.745, 5.812, 24.154], [3.746, 9.311, 24.153], [6.41, 4.064, 23.054], [9.936, 4.549, 16.41], [10.058, 5.783, 20.449], [10.043, 9.303, 20.428], [2.273, 9.312, 22.765], [8.678, 9.148, 18.866], [6.173, 7.604, 20.92], [8.227, 2.592, 15.269], [8.141, 7.388, 16.167], [8.836, 4.058, 20.711], [3.722, 3.978, 20.284], [3.721, 1.773, 18.574], [3.718, 8.774, 15.362], [4.81, 2.246, 20.426], [1.16, 0.562, 23.054], [8.997, 2.313, 24.155], [10.292, 4.068, 24.524], [10.246, 2.319, 22.569], [0.075, 8.392, 15.607], [7.852, 7.562, 24.579], [1.161, 7.562, 23.051], [8.996, 9.312, 24.154], [2.601, 7.561, 24.577], [10.245, 9.321, 22.568], [10.244, 5.821, 22.568], [4.807, 9.299, 20.437], [0.928, 2.034, 18.828], [5.341, 0.855, 15.762], [2.183, 7.587, 19.248], [2.273, 5.811, 22.765], [2.232, 0.478, 19.365], [6.41, 7.562, 23.053], [6.199, 9.265, 18.894], [6.41, 0.562, 23.053], [5.703, 3.204, 14.768], [7.523, 5.811, 22.767], [10.292, 7.567, 24.524], [3.621, 0.559, 20.826], [3.746, 2.311, 24.155], [4.996, 2.318, 22.571], [5.041, 4.066, 24.526], [5.042, 0.564, 24.525], [4.994, 5.821, 22.57], [0.94, 9.354, 18.929], [6.181, 0.529, 20.851], [0.874, 6.023, 18.961], [1.774, 10.211, 14.102], [5.611, 5.34, 13.067], [9.397, 6.23, 15.131], [8.624, 5.847, 18.928], [6.689, 3.877, 17.005], [6.78, 1.717, 12.705], [8.423, 9.59, 15.505], [0.865, 4.044, 20.867], [9.67, 2.424, 16.729], [4.371, 7.162, 16.496], [3.636, 7.552, 20.726], [6.204, 2.248, 18.87], [8.93, 0.646, 20.436], [10.275, 0.814, 15.233], [1.827, 9.331, 16.059], [8.27, 0.699, 17.18], [4.481, 5.941, 14.959], [5.069, 1.245, 13.771], [2.194, 4.125, 18.449], [5.744, 9.827, 13.163]]}, "structure_after_r2SCAN": {"cell_angstrom": [10.5, 10.5, 30.0], "elements": "O Si O Si O O O Si Si Si Si O O O O O O O Si O O O O O O O O Si Si O O O Si Si Si Si O O O O O Si O Si Si O O Si O O O Si Si Si O O Si O O O O O O O O O O Si Si O O Si O O O Hf Hf O O O O Hf Hf O O Hf O O O Hf Hf O Hf O O O O O O Hf Hf Hf O Hf Hf O O O O O O O O O Hf Hf Hf O O O O Hf Hf O O O Hf O O Hf O Hf Hf O Hf O O O O Hf O O O O O O O O Po Po O O O La O Po Po O O O O Po O O Po La O", "tags": "00011100100010000111001100100010110000110000111000011111110011111011111012211122112222122111112111222211121111111112222122222211112121212212222211111111111111111111111", "positions_angstrom": [[5.39, 8.342, 6.052], [2.246, 3.444, 6.136], [2.34, 6.485, 8.12], [2.352, 8.853, 11.642], [9.097, 5.19, 10.922], [9.191, 2.733, 18.451], [1.194, 2.421, 5.418], [0.856, 8.887, 6.634], [7.79, 4.437, 10.31], [4.861, 2.137, 6.75], [2.404, 6.354, 6.491], [0.125, 1.775, 7.743], [9.438, 9.209, 10.781], [1.341, 10.381, 6.197], [5.27, 7.155, 8.367], [6.27, 3.005, 6.762], [5.158, 4.375, 8.611], [3.311, 3.819, 10.13], [1.818, 1.409, 11.467], [6.025, 7.34, 12.813], [3.773, 2.955, 5.843], [7.704, 4.504, 8.646], [0.502, 1.379, 12.42], [2.729, 2.56, 12.211], [3.962, 6.274, 6.122], [1.108, 8.76, 8.232], [2.543, 8.085, 10.236], [6.443, 4.4, 7.615], [5.823, 9.786, 6.666], [7.312, 9.922, 6.077], [7.374, 0.298, 10.417], [1.628, 7.661, 5.896], [7.438, 3.805, 15.151], [6.952, 1.738, 11.002], [0.986, 2.712, 8.723], [5.941, 8.342, 9.223], [6.418, 5.698, 6.623], [5.719, 9.681, 8.294], [2.533, 10.464, 11.401], [6.566, 5.944, 18.624], [4.353, 1.982, 8.301], [0.433, 1.247, 6.24], [5.031, 0.62, 6.192], [8.786, 10.09, 6.629], [9.804, 8.619, 12.272], [5.271, 8.622, 10.653], [3.564, 8.355, 12.57], [1.553, 7.498, 9.133], [9.752, 8.802, 6.366], [9.444, 0.815, 5.778], [1.853, 4.984, 5.801], [2.753, 4.106, 11.616], [0.121, 5.127, 10.416], [5.137, 8.556, 12.262], [0.914, 8.388, 12.203], [3.699, 5.064, 12.468], [0.386, 0.386, 13.687], [5.473, 2.294, 10.542], [0.121, 3.906, 9.37], [8.699, 10.322, 8.245], [7.539, 8.267, 9.418], [6.496, 4.975, 11.107], [9.055, 7.471, 13.082], [0.392, 6.601, 9.802], [1.498, 1.797, 9.949], [2.088, 3.343, 7.735], [1.26, 4.756, 11.536], [8.318, 9.681, 9.697], [4.579, 3.115, 9.433], [8.04, 2.839, 10.592], [9.612, 9.934, 13.28], [5.295, 6.881, 6.766], [7.75, 5.253, 14.473], [8.271, 0.636, 24.251], [7.943, 9.386, 22.438], [5.167, 5.89, 20.07], [7.921, 7.601, 18.87], [1.295, 7.718, 20.616], [10.712, 0.641, 24.2], [5.414, 9.392, 22.242], [4.01, 3.637, 16.416], [7.859, 0.532, 18.847], [1.58, 4.136, 22.726], [3.02, 4.135, 24.253], [5.461, 7.641, 24.2], [9.416, 5.886, 23.826], [9.293, 7.662, 20.352], [8.271, 4.136, 24.255], [2.693, 2.386, 22.439], [10.533, 2.481, 20.121], [7.817, 4.261, 18.935], [3.823, 9.382, 18.561], [5.451, 2.502, 16.79], [4.004, 6.248, 18.309], [3.021, 0.635, 24.253], [6.566, 4.138, 20.568], [2.566, 7.53, 16.752], [1.317, 0.635, 20.617], [7.943, 2.388, 22.439], [4.165, 5.886, 23.828], [4.166, 9.385, 23.826], [6.83, 4.138, 22.728], [10.161, 4.638, 16.226], [10.452, 5.853, 20.136], [10.416, 9.391, 20.102], [2.693, 9.386, 22.438], [9.073, 9.327, 18.449], [6.598, 7.677, 20.524], [8.639, 2.765, 14.872], [8.217, 7.434, 16.319], [9.245, 4.138, 20.425], [4.137, 4.088, 19.935], [4.106, 1.833, 18.296], [3.911, 9.03, 15.237], [5.171, 2.336, 20.148], [1.58, 0.636, 22.727], [9.417, 2.387, 23.828], [10.712, 4.142, 24.197], [10.666, 2.393, 22.242], [0.206, 8.414, 15.557], [8.271, 7.636, 24.252], [1.581, 7.636, 22.725], [9.416, 9.386, 23.827], [3.02, 7.635, 24.251], [10.665, 9.395, 22.241], [10.664, 5.895, 22.241], [5.22, 9.352, 20.116], [1.311, 2.091, 18.479], [5.712, 0.848, 15.525], [2.551, 7.657, 18.985], [2.693, 5.885, 22.438], [2.642, 0.552, 19.059], [6.83, 7.636, 22.727], [6.584, 9.379, 18.534], [6.83, 0.636, 22.726], [6.009, 3.246, 14.592], [7.943, 5.885, 22.44], [10.712, 7.641, 24.197], [4.018, 0.617, 20.522], [4.166, 2.385, 23.828], [5.415, 2.392, 22.244], [5.461, 4.14, 24.199], [5.462, 0.638, 24.199], [5.414, 5.895, 22.243], [1.327, 9.417, 18.613], [6.57, 0.599, 20.538], [1.296, 6.066, 18.673], [1.843, 10.212, 13.946], [5.646, 5.381, 13.104], [9.503, 6.368, 15.126], [9.046, 5.878, 18.604], [7.154, 3.862, 16.758], [6.879, 1.668, 12.637], [8.546, 9.658, 15.559], [1.278, 4.096, 20.526], [9.893, 2.532, 16.471], [4.643, 7.411, 16.381], [4.035, 7.617, 20.426], [6.567, 2.347, 18.635], [9.326, 0.7, 20.191], [10.446, 0.789, 15.179], [1.976, 9.388, 15.906], [8.35, 0.961, 16.884], [4.649, 6.088, 14.937], [5.189, 1.222, 13.647], [2.607, 4.173, 18.137], [5.735, 9.852, 13.04]]}, "run_times": ["melt and quench of 2 cells with the learned potential PET-MAD, 64 runs (167 atoms): 2,121 to 5,614 s each on 4 vCPUs (AMD EPYC, Intel Xeon).", "r²SCAN relaxation, 128 runs (167 atoms): 525 to 2,650 s each on 16 vCPUs (AMD EPYC, Intel Xeon).", "HSE06 single point, 4 runs (167 atoms): 605 to 1,013 s each on 16 vCPUs (AMD EPYC)."]}